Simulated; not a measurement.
{"material": "amorphous B₅₇H₂₂Si₂₁ at 2.141 g/cm³", "family": "covalent amorphous films", "design": {"base": "B", "second": "Si", "second_percent": 21, "third": "H", "third_percent": 22, "fourth": null, "fourth_percent": 0, "packing": 97}, "nominal_atomic_percent": {"B": 57.0, "H": 22.0, "Si": 21.0}, "method": "One cell of this glass, which learned potentials quenched from the melt and DFT then relaxed. One cell's values scatter about the glass's. Springs hindered gas molecules from forming while it was hot, and where there is Si they also hinder any O from bonding to C or H. The density is an input. So fast a quench leaves far more dangling bonds than a real film has, and the composition may really crystallise or unmix. VASP then calculated the cells in r²SCAN+rVV10 at one k-point, without spin. A cell counts as relaxed if no force is over 0.15 eV/Å. A learned potential proposes how the ions follow a strain or a field, and directions in which it slides are pinned. That can leave one cell's modulus a fifth too high. The moduli are Voigt's averages, an upper bound. Neighbours are counted within 0.4 Å of the sum of their covalent radii but not across four-membered rings, and their means are over the atoms other than hydrogen. The mean bond length averages each kind of bond's median, and leaves out bonds to hydrogen. The formation energy is from the elements' crystals and molecules, whose runs had their own cutoff and k-meshes, with no correction. The electrons' responses are plain r²SCAN's. The spectrum is of independent electrons on a finer mesh, with the empty bands raised by HSE06's shift. The index is at 633 nm, from ε∞ in a finite field, with that spectrum's dispersion. A defect's absorption can pull a cell's index below √ε∞.", "check_against_measurements": {"summary": "Against measurements on deposited films, at their measured densities, this method's mean error, and its root-mean-square error in a change, were: Young's modulus 15% high and 31% (9 cases, and 4 with no value); index 31% high and 76% (10 cases, and 7 with no value); dielectric constant κ 4% low and 23% (13 cases, and 1 with no value). Over amorphous materials of all sorts, they were 1% high and 2% for 50 bond lengths, and 1% high and 13% for 53 coordination numbers. The index did no better than predicting no change. No formation energy or thermal conductivity was compared.", "properties": {"Young's modulus": {"bar": "missed, with an error in a change of 31%, against a bar of 22% and 143% for predicting no change", "least_change_taken_as_resolved": "37%"}, "dielectric constant κ": {"bar": "missed, with an error in a change of 23%, against a bar of 15% and 40% for predicting no change", "least_change_taken_as_resolved": "27%"}, "mean bond length": {"bar": "missed, with an error in a change of 2.7% among films, against a bar of 2% and 22% for predicting no change", "least_change_taken_as_resolved": "4%"}, "mean coordination number": {"bar": "missed, with an error in a change of 13% (15% among films), against a bar of 10% and 69% for predicting no change", "least_change_taken_as_resolved": "17%"}}, "failed": {"refractive index": "an error in a change of 76%, against a bar of 3.5% and 18% for predicting no change"}}, "atoms_in_the_cell": {"B": 68, "H": 26, "Si": 25}, "density_g_per_cm3": 2.141, "youngs_modulus_gpa": 168.678, "mean_coordination": 5.452, "mean_bond_length_angstrom": 1.891, "formation_energy_ev_per_atom": 0.128, "pressure_gpa": 1.163, "static_dielectric_constant": 12.702, "refractive_index": 3.619, "bulk_modulus_gpa": 99.017, "shear_modulus_gpa": 69.353, "electronic_dielectric_constant": 10.31, "hse06_gap_between_levels_at_gamma_ev": 1.356, "failures": [], "structure_from_the_learned_potential": {"cubic_cell_side_angstrom": 10.431, "positions_angstrom": {"B": [[8.136, 5.451, 4.993], [8.868, 8.352, 3.812], [5.636, 3.253, 3.907], [1.709, 7.632, 8.67], [1.8, 3.415, 3.418], [8.244, 8.372, 2.075], [4.302, 7.592, 7.233], [8.391, 9.891, 8.287], [6.86, 6.47, 8.928], [10.207, 9.617, 0.41], [7.646, 0.935, 9.07], [3.764, 5.477, 3.542], [8.26, 2.35, 0.517], [3.003, 10.377, 8.496], [10.321, 10.143, 9.039], [2.843, 3.037, 4.724], [5.324, 3.419, 2.222], [1.265, 9.702, 6.514], [1.772, 8.181, 5.682], [2.739, 8.888, 9.314], [8.839, 2.307, 9.243], [1.009, 8.156, 7.212], [4.345, 0.102, 7.415], [2.431, 3.448, 1.757], [8.147, 1.039, 1.734], [7.188, 0.708, 0.359], [6.696, 5.73, 3.58], [9.554, 6.036, 3.985], [0.371, 0.929, 0.423], [9.626, 1.954, 1.57], [8.417, 9.69, 0.969], [2.502, 4.679, 4.397], [5.11, 9.061, 6.887], [7.495, 9.747, 9.787], [7.6, 5.481, 2.007], [9.061, 9.007, 9.685], [8.349, 4.815, 3.424], [8.696, 7.101, 5.217], [7.473, 8.263, 4.938], [10.044, 2.551, 0.03], [2.552, 9.676, 5.357], [2.362, 4.919, 2.675], [4.343, 2.399, 4.564], [4.152, 9.978, 5.775], [3.391, 7.426, 8.631], [6.808, 7.21, 2.248], [6.651, 4.995, 7.991], [3.954, 4.524, 1.845], [1.318, 9.442, 8.362], [4.268, 4.21, 4.739], [3.068, 1.929, 3.246], [9.717, 0.245, 1.695], [3.926, 2.561, 1.677], [0.009, 1.519, 9.153], [7.158, 8.695, 3.321], [2.568, 7.162, 7.03], [5.291, 4.794, 3.311], [6.074, 4.822, 9.595], [4.385, 8.974, 8.504], [6.173, 7.452, 3.938], [6.94, 6.639, 5.25], [8.401, 6.832, 1.332], [2.743, 0.359, 6.722], [9.318, 5.672, 2.275], [9.657, 7.361, 2.501], [9.144, 1.004, 8.155], [3.6, 8.239, 5.705], [4.937, 1.916, 3.014]], "H": [[8.449, 3.632, 3.408], [2.773, 9.101, 0.052], [8.479, 3.314, 8.742], [1.652, 5.757, 2.245], [4.076, 1.996, 0.639], [1.272, 7.604, 4.771], [10.108, 4.992, 1.71], [4.618, 4.628, 5.805], [6.016, 0.819, 0.565], [1.532, 0.98, 0.676], [0.95, 1.906, 8.534], [0.258, 10.284, 6.202], [3.713, 6.431, 9.378], [9.689, 9.278, 4.222], [6.226, 3.034, 1.483], [6.691, 3.145, 4.436], [6.452, 9.723, 3.055], [4.798, 10.392, 4.872], [2.47, 6.016, 6.755], [4.64, 1.815, 5.578], [1.866, 5.267, 5.188], [2.974, 0.86, 9.262], [0.198, 5.739, 4.369], [6.624, 1.42, 8.548], [0.621, 3.172, 3.758], [9.96, 2.609, 2.476]], "Si": [[4.157, 7.391, 3.992], [9.803, 7.138, 6.889], [8.252, 4.378, 6.791], [0.178, 1.83, 5.066], [0.119, 0.11, 3.451], [10.328, 5.144, 7.842], [7.091, 0.979, 5.588], [8.713, 7.006, 9.708], [0.719, 6.289, 9.936], [5.14, 7.696, 1.159], [5.508, 1.727, 7.209], [5.942, 6.533, 6.974], [4.877, 3.921, 8.109], [3.04, 8.46, 2.199], [4.634, 5.647, 0.261], [6.721, 0.938, 3.247], [2.083, 2.235, 6.375], [2.129, 3.808, 8.207], [2.409, 10.38, 3.448], [0.779, 7.999, 1.323], [7.151, 4.069, 0.666], [5.996, 8.442, 9.593], [7.167, 9.343, 6.615], [1.237, 3.875, 0.067], [8.839, 2.129, 6.457]]}}, "structure_relaxed_by_dft": {"cubic_cell_side_angstrom": 10.431, "positions_angstrom": {"B": [[8.173, 5.418, 5.033], [8.877, 8.269, 3.831], [5.68, 3.221, 3.849], [1.683, 7.645, 8.64], [1.752, 3.512, 3.399], [8.243, 8.366, 2.079], [4.293, 7.595, 7.218], [8.384, 9.838, 8.305], [6.862, 6.497, 8.917], [10.226, 9.627, 0.407], [7.615, 0.862, 9.022], [3.807, 5.495, 3.548], [8.293, 2.385, 0.656], [2.986, 10.39, 8.464], [10.236, 10.086, 8.96], [2.82, 3.081, 4.688], [5.353, 3.4, 2.196], [1.354, 9.755, 6.524], [1.831, 8.218, 5.641], [2.684, 8.924, 9.281], [8.759, 2.23, 9.348], [1.017, 8.177, 7.127], [4.342, 0.123, 7.404], [2.447, 3.457, 1.732], [8.127, 1.031, 1.769], [7.218, 0.776, 0.336], [6.723, 5.68, 3.63], [9.549, 6.113, 4.007], [0.367, 0.962, 0.545], [9.635, 1.915, 1.673], [8.409, 9.687, 0.97], [2.478, 4.748, 4.344], [5.089, 9.045, 6.858], [7.467, 9.735, 9.804], [7.594, 5.467, 2.068], [9.058, 9.001, 9.716], [8.364, 4.809, 3.455], [8.649, 7.066, 5.265], [7.447, 8.224, 4.967], [10.034, 2.523, 0.099], [2.593, 9.715, 5.304], [2.377, 4.947, 2.65], [4.318, 2.461, 4.524], [4.185, 10.037, 5.759], [3.352, 7.428, 8.598], [6.794, 7.208, 2.243], [6.79, 4.975, 8.017], [3.971, 4.497, 1.812], [1.269, 9.43, 8.327], [4.246, 4.227, 4.705], [3.006, 2.022, 3.193], [9.687, 0.203, 1.715], [3.913, 2.559, 1.65], [0.003, 1.435, 9.253], [7.134, 8.662, 3.325], [2.541, 7.179, 7.027], [5.305, 4.79, 3.326], [6.144, 4.857, 9.607], [4.369, 8.963, 8.481], [6.167, 7.417, 3.959], [6.896, 6.572, 5.242], [8.384, 6.792, 1.349], [2.797, 0.404, 6.684], [9.337, 5.676, 2.3], [9.671, 7.36, 2.484], [9.141, 0.981, 8.202], [3.658, 8.307, 5.677], [4.943, 1.912, 2.994]], "H": [[8.501, 3.627, 3.457], [2.693, 9.139, 0.012], [8.398, 3.234, 8.83], [1.688, 5.798, 2.2], [4.052, 1.972, 0.617], [1.332, 7.662, 4.711], [10.123, 4.971, 1.752], [4.609, 4.606, 5.783], [6.042, 0.95, 0.495], [1.534, 0.995, 0.796], [0.95, 1.823, 8.634], [0.245, 10.305, 6.178], [3.645, 6.441, 9.33], [9.685, 9.196, 4.231], [6.119, 2.984, 1.318], [6.736, 3.089, 4.384], [6.394, 9.678, 3.092], [4.865, 0.065, 4.899], [2.441, 6.04, 6.714], [4.641, 1.901, 5.546], [1.838, 5.352, 5.123], [2.933, 0.885, 9.219], [0.202, 5.842, 4.399], [6.598, 1.372, 8.505], [0.594, 3.355, 3.629], [9.984, 2.506, 2.623]], "Si": [[4.165, 7.396, 3.993], [9.845, 7.121, 6.846], [8.361, 4.328, 6.805], [0.189, 1.41, 5.335], [0.211, 0.043, 3.399], [10.338, 5.125, 7.882], [7.049, 0.989, 5.613], [8.713, 6.999, 9.735], [0.742, 6.325, 9.956], [5.135, 7.724, 1.129], [5.476, 1.783, 7.174], [5.847, 6.37, 6.958], [4.893, 4.051, 8.061], [3.12, 8.484, 2.193], [4.689, 5.643, 0.294], [6.7, 0.934, 3.255], [2.103, 2.262, 6.335], [2.038, 3.828, 8.166], [2.485, 10.427, 3.374], [0.819, 8.022, 1.335], [7.151, 4.057, 0.733], [5.976, 8.426, 9.571], [7.138, 9.351, 6.596], [1.219, 3.884, 0.071], [8.822, 2.058, 6.491]]}}, "run_times": ["melt and quenches on learned NEPs in LAMMPS, and an anneal on PET-MAD-S 1.6, 6 runs (116 to 119 atoms): 8,406 to 9,159 s each on 4 vCPUs (AMD EPYC).", "r²SCAN+rVV10 relaxation in VASP, 6 runs (116 to 119 atoms): 354 to 825 s each on 16 vCPUs (AMD EPYC, Intel Xeon).", "r²SCAN response to a field in VASP, 4 runs (116 to 119 atoms): 344 to 1,179 s each on 16 vCPUs (AMD EPYC, Intel Xeon).", "r²SCAN+rVV10 force constants in VASP, 3 runs (116 to 119 atoms): 550 to 844 s each on 16 vCPUs (AMD EPYC).", "r²SCAN+rVV10 elastic constants in VASP, 6 runs (116 to 119 atoms): 411 to 4,276 s each on 16 vCPUs (AMD EPYC, Intel Xeon).", "HSE06 levels in VASP, 4 runs (116 to 119 atoms): 54 to 63 s each on 16 vCPUs (AMD EPYC).", "r²SCAN optical spectrum in VASP, 4 runs (116 to 119 atoms): 170 to 304 s each on 16 vCPUs (AMD EPYC, Intel Xeon).", "r²SCAN+rVV10 force constants in VASP, with no result: 459 s on 16 vCPUs (AMD EPYC)."]}